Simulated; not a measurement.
{"formula": "Zn2SnO4", "space_group": "P4_122", "property": "phonon spectrum", "method": {"name": "harmonic phonons by finite displacements in r²SCAN", "program": "The DFT code for the forces and phonopy 4.13 for the interpolation, with our own scripts for the force constants and sums", "known_error": "In our tests of r²SCAN on insulators without moments, the highest optical frequency at Γ, without any longitudinal shift, was typically 1.3% from the measured one (91 crystals) and the entropy at 298 K 1.2% (62), with nine in ten within about 6 and 4%, but one soft polar mode was 30% too low."}, "notes": ["The force constants are from frozen waves at 6 distinct wavevectors, on a superlattice that is at least 12 Å across.", "The LO–TO splitting is from Born charges and ε∞ found by perturbation theory with r²SCAN.", "The sums over the modes are given whether or not the crystal survives to each temperature, and leave out anharmonicity and thermal expansion.", "An instability between the calculated wavevectors could be missed, as could a weak one to a uniform strain.", "The Debye temperature is that of a Debye spectrum with the same mean frequency, and can lie far from the usual one, which rests on the sound waves.", "The dispersion's lines are in the reciprocal axes of the conventional cell, and run from Γ up to the wave that doubles the primitive cell. A point with * is interpolated, which is least sure for the lowest branches, and can make a real mode imaginary. At ζ = 0 the longitudinal modes have their shift for that direction.", "The values leave out spin–orbit coupling.", "The remaining notes are on the crystal's structure and ground state.", "The gap of an oxide of Zn, Cd, In or tetravalent Sn in r²SCAN is often half the real one."], "structure": {"cell": {"a": 6.133, "c": 8.616}, "sites": [["Zn", "4a", 0, 0.2248, 0], ["Zn", "4c", 0.2539, 0.2539, 0.375], ["Sn", "4b", 0.5, 0.2339, 0], ["O", "8d", 0.0103, 0.2553, 0.756], ["O", "8d", 0.2574, 0.4775, 0.9901]], "relaxed_in": "r²SCAN", "starting_structure": "a calculated one from the Alexandria database"}, "values": {"has_imaginary_modes": false, "highest_frequency_cm-1": 658, "optical_frequencies_at_gamma_cm-1": [88, 90, 96, 96, 100, 106, 109, 133, 133, 144, 147, 149, 149, 154, 154, 157, 166, 166, 166, 169, 170, 182, 191, 191, 213, 227, 233, 233, 233, 246, 263, 275, 275, 282, 284, 284, 292, 302, 314, 314, 326, 333, 346, 346, 356, 372, 389, 389, 397, 401, 410, 410, 428, 441, 456, 456, 475, 476, 478, 496, 496, 498, 504, 505, 510, 523, 523, 543, 543, 559, 564, 571, 571, 578, 609, 617, 617, 639, 639, 642, 658], "frequencies_at_zone_boundary_cm-1": {"Z": [63, 63, 63, 63, 101, 101, 102, 102, 109, 109, 112, 112, 137, 137, 152, 152, 157, 157, 157, 157, 164, 164, 167, 167, 172, 172, 208, 208, 233, 233, 248, 248, 258, 258, 268, 268, 279, 279, 298, 298, 314, 314, 317, 317, 353, 353, 356, 356, 385, 385, 407, 407, 409, 409, 415, 415, 446, 446, 465, 465, 482, 482, 502, 502, 508, 508, 518, 518, 519, 519, 553, 553, 557, 557, 581, 581, 618, 618, 622, 622, 634, 634, 654, 654], "X": [67, 74, 82, 95, 103, 103, 104, 105, 111, 118, 129, 131, 136, 138, 146, 150, 152, 154, 160, 165, 166, 169, 173, 187, 194, 195, 206, 221, 225, 234, 234, 245, 248, 253, 261, 265, 280, 284, 295, 295, 301, 310, 321, 336, 337, 343, 358, 370, 370, 389, 393, 402, 410, 413, 446, 453, 461, 463, 467, 474, 476, 481, 484, 493, 499, 509, 519, 522, 525, 525, 535, 549, 561, 564, 589, 593, 596, 596, 625, 634, 638, 639, 655, 655], "R": [70, 70, 79, 79, 92, 92, 102, 102, 104, 104, 132, 132, 139, 139, 148, 148, 161, 161, 168, 168, 177, 177, 185, 185, 200, 200, 210, 210, 220, 220, 232, 232, 251, 251, 266, 266, 279, 279, 291, 291, 309, 309, 330, 330, 340, 340, 362, 362, 386, 386, 397, 397, 409, 409, 433, 433, 456, 456, 477, 477, 482, 482, 495, 495, 500, 500, 519, 519, 525, 525, 543, 543, 562, 562, 585, 585, 610, 610, 619, 619, 644, 644, 656, 656], "M": [79, 95, 95, 96, 104, 104, 104, 112, 135, 142, 142, 144, 146, 146, 149, 149, 150, 150, 156, 160, 173, 173, 189, 192, 194, 199, 208, 208, 211, 228, 228, 233, 261, 261, 264, 265, 266, 273, 279, 279, 314, 333, 337, 337, 340, 340, 352, 374, 382, 382, 389, 392, 433, 437, 447, 447, 465, 465, 466, 466, 483, 495, 503, 503, 508, 513, 526, 526, 529, 540, 540, 551, 560, 560, 563, 595, 612, 613, 620, 620, 630, 635, 635, 655], "A": [99, 99, 104, 104, 108, 108, 112, 112, 123, 123, 129, 129, 136, 136, 138, 138, 157, 157, 160, 160, 189, 189, 192, 192, 211, 211, 212, 212, 214, 214, 217, 217, 259, 259, 266, 266, 274, 274, 278, 278, 321, 321, 339, 339, 347, 347, 366, 366, 367, 367, 402, 402, 430, 430, 447, 447, 447, 447, 479, 479, 484, 484, 506, 506, 508, 508, 527, 527, 532, 532, 540, 540, 557, 557, 587, 587, 618, 618, 620, 620, 627, 627, 649, 649]}, "dispersion_cm-1": {"(ζ, 0, 0)": {"ζ = 0": [0, 0, 0, 88, 90, 96, 96, 100, 106, 109, 133, 134, 144, 147, 149, 149, 153, 156, 157, 166, 166, 167, 169, 170, 182, 191, 191, 213, 227, 233, 233, 241, 246, 263, 275, 276, 282, 284, 286, 292, 302, 314, 326, 327, 333, 346, 356, 360, 372, 389, 397, 401, 402, 410, 428, 441, 445, 456, 475, 476, 478, 482, 496, 498, 499, 504, 505, 510, 523, 525, 543, 559, 564, 570, 571, 578, 609, 614, 617, 624, 639, 642, 657, 658], "ζ = 1/4*": [35, 48, 83, 90, 95, 97, 105, 108, 110, 113, 118, 132, 133, 147, 147, 149, 152, 154, 155, 159, 162, 167, 174, 187, 189, 198, 207, 214, 215, 229, 237, 245, 246, 266, 268, 274, 279, 282, 291, 292, 299, 310, 326, 332, 335, 341, 359, 364, 372, 390, 396, 400, 409, 409, 436, 446, 450, 465, 467, 474, 478, 483, 487, 490, 506, 507, 510, 515, 522, 527, 542, 554, 561, 565, 582, 582, 603, 610, 623, 629, 636, 641, 656, 658], "ζ = 1/2": [67, 74, 82, 95, 103, 103, 104, 105, 111, 118, 129, 131, 136, 138, 146, 150, 152, 154, 160, 165, 166, 169, 173, 187, 194, 195, 206, 221, 225, 234, 234, 245, 248, 253, 261, 265, 280, 284, 295, 295, 301, 310, 321, 336, 337, 343, 358, 370, 370, 389, 393, 402, 410, 413, 446, 453, 461, 463, 467, 474, 476, 481, 484, 493, 499, 509, 519, 522, 525, 525, 535, 549, 561, 564, 589, 593, 596, 596, 625, 634, 638, 639, 655, 655]}, "(ζ, ζ, 0)": {"ζ = 0": [0, 0, 0, 88, 90, 96, 96, 100, 106, 109, 133, 134, 144, 147, 149, 149, 153, 156, 157, 166, 166, 167, 169, 170, 182, 191, 191, 213, 227, 233, 233, 241, 246, 263, 275, 276, 282, 284, 286, 292, 302, 314, 326, 327, 333, 346, 356, 360, 372, 389, 397, 401, 402, 410, 428, 441, 445, 456, 475, 476, 478, 482, 496, 498, 499, 504, 505, 510, 523, 525, 543, 559, 564, 570, 571, 578, 609, 614, 617, 624, 639, 642, 657, 658], "ζ = 1/4*": [62, 65, 95, 99, 106, 107, 110, 111, 111, 113, 124, 125, 137, 137, 144, 150, 151, 157, 159, 163, 164, 165, 170, 189, 194, 207, 209, 210, 215, 224, 239, 246, 251, 262, 264, 273, 277, 285, 288, 289, 298, 322, 323, 332, 333, 343, 358, 372, 375, 389, 394, 394, 414, 423, 445, 446, 453, 462, 468, 473, 479, 484, 488, 496, 508, 508, 515, 518, 523, 537, 543, 550, 551, 565, 583, 589, 597, 613, 624, 625, 636, 636, 653, 655], "ζ = 1/2": [79, 95, 95, 96, 104, 104, 104, 112, 135, 142, 142, 144, 146, 146, 149, 149, 150, 150, 156, 160, 173, 173, 189, 192, 194, 199, 208, 208, 211, 228, 228, 233, 261, 261, 264, 265, 266, 273, 279, 279, 314, 333, 337, 337, 340, 340, 352, 374, 382, 382, 389, 392, 433, 437, 447, 447, 465, 465, 466, 466, 483, 495, 503, 503, 508, 513, 526, 526, 529, 540, 540, 551, 560, 560, 563, 595, 612, 613, 620, 620, 630, 635, 635, 655]}, "(0, 0, ζ)": {"ζ = 0": [0, 0, 0, 88, 90, 96, 96, 100, 106, 109, 133, 133, 144, 147, 149, 149, 153, 153, 160, 166, 166, 166, 169, 170, 186, 191, 191, 213, 227, 233, 233, 233, 246, 263, 275, 275, 284, 284, 286, 292, 302, 314, 314, 333, 346, 346, 356, 366, 372, 389, 389, 401, 410, 410, 423, 441, 448, 456, 456, 475, 476, 478, 496, 496, 498, 504, 510, 523, 523, 543, 543, 556, 564, 571, 571, 578, 609, 617, 617, 627, 639, 639, 642, 658], "ζ = 1/4*": [34, 34, 56, 83, 84, 98, 99, 100, 105, 107, 121, 138, 143, 144, 150, 153, 154, 156, 156, 161, 161, 164, 166, 172, 176, 179, 206, 206, 230, 236, 240, 242, 249, 263, 266, 277, 280, 282, 293, 300, 301, 307, 322, 329, 344, 353, 356, 362, 377, 389, 396, 403, 405, 412, 420, 432, 445, 451, 460, 471, 480, 485, 487, 504, 505, 506, 513, 515, 524, 538, 547, 555, 556, 562, 579, 581, 612, 616, 623, 626, 631, 640, 647, 657], "ζ = 1/2": [63, 63, 63, 63, 101, 101, 102, 102, 109, 109, 112, 112, 137, 137, 152, 152, 157, 157, 157, 157, 164, 164, 167, 167, 172, 172, 208, 208, 233, 233, 248, 248, 258, 258, 268, 268, 279, 279, 298, 298, 314, 314, 317, 317, 353, 353, 356, 356, 385, 385, 407, 407, 409, 409, 415, 415, 446, 446, 465, 465, 482, 482, 502, 502, 508, 508, 518, 518, 519, 519, 553, 553, 557, 557, 581, 581, 618, 618, 622, 622, 634, 634, 654, 654]}}, "density_of_states": {"bin_width_cm-1": 40, "percent_of_modes": [0, 2, 9, 11, 8, 7, 7, 5, 6, 5, 4, 7, 8, 7, 4, 6, 3]}, "mean_frequency_cm-1": 337, "mean_frequency_by_element_cm-1": {"Zn": 179, "Sn": 212, "O": 447}, "debye_temperature_of_the_mean_frequency_K": 647, "widest_gap_cm-1": 0, "zero_point_energy_meV_per_atom": 62.7, "vibrational_free_energy_meV_per_atom": {"50 K": 63, "100 K": 61, "200 K": 52, "298 K": 35, "600 K": -54, "1000 K": -228}, "vibrational_entropy_J_per_K_mol_atoms": {"50 K": 1.2, "100 K": 4.9, "200 K": 13.0, "298 K": 20.1, "600 K": 35.3, "1000 K": 47.5}, "isochoric_heat_capacity_J_per_K_mol_atoms": {"50 K": 2.9, "100 K": 8.1, "200 K": 15.7, "298 K": 19.6, "600 K": 23.3, "1000 K": 24.3}, "isochoric_specific_heat_at_298_K_J_per_g_K": 0.437, "mean_on_site_force_constant_N_per_m": {"Zn": 150, "Sn": 438, "O": 206}, "rms_displacement_along_one_axis_at_298_K_Å": {"Zn": 0.078, "Sn": 0.062, "O": 0.075}, "rms_displacement_along_one_axis_at_0_K_Å": {"Zn": 0.041, "Sn": 0.031, "O": 0.053}, "rms_displacement_by_axis_at_298_K_Å": {"Zn": {"c": 0.078, "perpendicular to c": 0.078}, "Sn": {"c": 0.062, "perpendicular to c": 0.062}, "O": {"c": 0.075, "perpendicular to c": 0.075}}}, "measured": ["Measured on Zn2SnO4 (inverse spinel, Fd-3m): highest zone-centre phonon 667 cm⁻¹ (ceramic, 300 K, Raman spectroscopy)."], "ground_state": {"method": "r²SCAN", "program": "dft", "energy_above_hull_meV_per_atom": 8, "magnetic_order": "none"}, "notes_on_the_results": {"notes": ["The optical frequencies at Γ are without the shift of the longitudinal modes, which takes none above the highest.", "The zone's boundary is listed only where a wave doubles the cell. The softest mode there has 45% of its kinetic energy on Sn, 38% on Zn and 17% on O, and moves the atoms mostly perpendicular to c.", "The spectrum has no gap wider than 6 cm⁻¹."]}, "run_times": {"this_property": ["r²SCAN single point (28 atoms, 128 k-points): 33 s on 4 vCPUs (AMD EPYC).", "r²SCAN single point, 100 runs: from 20 s (28 atoms, 128 k-points) to 3.2 min (56 atoms, 64 k-points) on 16 vCPUs, summing to 2.4 h.", "r²SCAN DFPT permittivity and Born charges with their ground state (28 atoms, 54 k-points, 96-point k-mesh for the field's response in a reduced basis): 3.8 min on 16 vCPUs (AMD EPYC).", "phonopy, phonon spectrum and thermal properties from given force constants (28 atoms): 5 s on 4 vCPUs (AMD EPYC).", "phonopy, phonon density of states from given force constants (28 atoms): 2 s on 4 vCPUs (AMD EPYC).", "phonopy, phonon dispersion from given force constants (28 atoms): 2 s on 4 vCPUs (AMD EPYC).", "Together these used 40 vCPU-hours."]}}